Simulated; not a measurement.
{"formula": "SmPtGe2", "space_group": "Immm", "property": "orbital make-up of the electronic states", "method": {"name": "r²SCAN, with Löwdin's projections of the states", "program": "our DFT code", "known_error": "In our tests on 61 crystals, our DFT code and VASP agreed within 0.05 eV on a centre and 1 point on a share nine times in ten, but another choice of orbitals often changes a share by 10 to 60% of itself, and typically moves a centre by 0.1 eV, or by 0.3 for an early metal's d and 0.7 for a metal's p."}, "notes": ["Our DFT code projects the states on free atoms' orbitals, made orthogonal by Löwdin's method, and our own script averages over energy, so counts and shares are approximate.", "A shell's centre is the mean energy of the middle 80% of its filled states, over all its element's atoms, and its marks are the means around their 10% and 90% points. Its count includes its share of the bonds, so a formally empty shell has one too.", "Energies are from the Fermi level, and states are counted down to −12 eV, or −17 for Sm 5d, Ge 4s and Ge 4p. A shell may have gaps between its marks, so its centre is a mean and needn't be a level. Weight in a distant band can pull a mark far out, and the centre too.", "Densities of states are of both spins, and are converged to about 5%, except beside narrow peaks and in dips. Those at the Fermi level are averaged over about 0.1 eV, so beside a steep edge they take in its tail.", "The rest of the states lies in shells that aren't named, such as most elements' outer s, or in no orbital, as between the atoms. Most metals' empty p shells aren't projected on, so their neighbours' counts and shares take in part of that weight.", "The d shell of Sm is wide enough to take in part of the neighbours' states, so its weight in the filled states and at the Fermi level can be too high.", "These states are calculated without spin–orbit coupling, which would split Pt 5d.", "The remaining notes are on the crystal's structure and ground state.", "Sm is calculated as trivalent, with its 4f electrons held in the core, so their moment and levels are left out. Its PAW file is pslibrary's, regenerated with an added f projector that was set by agreement with VASP.", "The ground state's values with spin–orbit coupling are our DFT code's without it, plus the changes that VASP finds in r²SCAN, since our DFT code can't add it with our PAW files that hold 4f electrons in the core."], "caution": "The crystal's structure or ground state is in some doubt; see the notes after the results.", "structure": {"cell": {"a": 4.383, "b": 8.755, "c": 16.49}, "sites": [["Sm", "4g", 0, 0.2404, 0], ["Sm", "4i", 0, 0, 0.2019], ["Pt", "8l", 0, 0.2467, 0.3509], ["Ge", "4i", 0, 0, 0.4268], ["Ge", "4j", 0.5, 0, 0.0741], ["Ge", "8l", 0, 0.3494, 0.1999]], "relaxed_in": "r²SCAN", "starting_structure": "a calculated one from the Materials Project"}, "values": {"filled_shells": {"Sm 5d": {"electrons_per_atom": 2.2, "centre_eV": -2.97, "lower_mark_eV": -8.6, "upper_mark_eV": -0.6}, "Pt 5d": {"electrons_per_atom": 8.9, "centre_eV": -4.28, "lower_mark_eV": -6.0, "upper_mark_eV": -2.3}, "Ge 4s": {"electrons_per_atom": 1.4, "centre_eV": -9.11, "lower_mark_eV": -11.2, "upper_mark_eV": -3.3}, "Ge 4p": {"electrons_per_atom": 2.8, "centre_eV": -3.58, "lower_mark_eV": -7.3, "upper_mark_eV": -1.0}}, "states_at_the_fermi_level_per_eV_per_atom": 0.28, "mean_states_per_eV_per_atom_in_ranges_from_the_fermi_level": {"−1.5 to 0 eV": 0.4, "−0.3 to 0 eV": 0.27, "0 to 0.3 eV": 0.29, "0 to 1.5 eV": 0.3}, "shares_at_the_fermi_level_percent": {"Sm 5d": 36, "Ge 4p": 36, "Pt 5d": 14, "Ge 4s": 5, "the rest": 8}, "states_at_the_fermi_level_per_eV_per_atom_of_its_element": {"Sm 5d": 0.41, "Pt 5d": 0.16, "Ge 4s": 0.03, "Ge 4p": 0.2}}, "ground_state": {"method": "r²SCAN", "program": "our DFT code", "energy_above_hull_meV_per_atom": 0, "magnetic_order_without_4f_moments": "none"}, "notes_on_the_results": {"notes": ["Within 1.5 eV of the Fermi level the density of states, per eV and atom and averaged over about 0.1 eV, is highest (0.62) at −1.40 eV. Within 1.5 eV of the Fermi level it is lowest (0.24) at +0.50 eV.", "The remaining notes are on the crystal's structure and ground state.", "Learned potentials relaxed some other structures of this formula and put them higher, and DFT didn't calculate them, so one may still be lower."]}, "run_times": {"this_property": ["Our DFT code, r²SCAN single point with density of states (16 atoms, 9×9×9 k-mesh, 16×16×16 k-mesh for the density of states): 2.6 min on 16 vCPUs (AMD EPYC)."]}}